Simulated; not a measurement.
{"formula": "Ag6ClF7", "space_group": "R3", "property": "spin–orbit splittings at the band edges", "method": {"name": "r²SCAN with spin–orbit coupling", "program": "dft", "known_error": "In our tests on 11 semiconductors with no atom heavier than tellurium, r²SCAN's split-off energies were typically 5% under the measured ones (in Carrier and Wei, arXiv:cond-mat/0403409), while its gaps are usually too narrow, and its spin splittings have had only one test against measurement (Sakano et al., arXiv:1205.3005)."}, "notes": ["The bands, and so the gap, were made self-consistent with spin–orbit coupling, with no atom moved.", "Coordinates of k are in the reciprocal axes of the conventional cell.", "The remaining notes are on the crystal's structure and ground state.", "r²SCAN puts Cu's and Ag's filled d levels too high, so such a compound's gap is typically 1 to 2 eV too narrow, and can close."], "caution": "The crystal's structure or ground state is in some doubt; see the notes after the results.", "structure": {"cell": {"a": 6.919, "c": 15.675}, "sites": [["Ag", "9b", 0.0039, 0.3151, 0], ["Ag", "9b", 0.0238, 0.6865, 0.1512], ["Cl", "3a", 0, 0, 0.4019], ["F", "3a", 0, 0, 0.0493], ["F", "9b", 0.029, 0.384, 0.5101], ["F", "9b", 0.0813, 0.6792, 0.3061]], "relaxed_in": "r²SCAN", "starting_structure": "a calculated one from the Alexandria database"}, "values": {"r²SCAN_gap_without_the_coupling_eV": 0.12, "r²SCAN_gap_with_the_coupling_eV": 0.07, "valence_top_at": "near k = (0.35, −0.32, 1.16)", "conduction_bottom_at": "near k = (0.27, −0.23, 0.63)", "valence_spin_splitting_meV": 57, "conduction_spin_splitting_meV": 56}, "ground_state": {"method": "r²SCAN", "program": "dft", "energy_above_hull_meV_per_atom": 40, "magnetic_order": "none"}, "notes_on_the_results": {"notes": ["Without the coupling, neither edge is a threefold level that lies clear of the other bands, so no split-off energy is given.", "Spins at the valence edge: the band's two branches lie 57 meV apart. The edge lies 0.183 Å⁻¹ from the zone-boundary point k = (0, 0.5, 1), where time reversal makes them meet, and 51 meV higher than the band there. The mean of the two branches is higher at the edge too, and without the coupling the edge already lies 0.19 Å⁻¹ from that point. So it has been moved by something besides the splitting, and no linear coefficient describes it. Close to that point the band's branches part by 2αk, with α of 0.31 eV Å roughly along [3 2 0], 0.06 roughly along [1 −3 0], and next to nothing at right angles to both, which doesn't count as the edge's.", "Spins at the conduction edge: the band's two branches lie 56 meV apart. The edge is a valley away from the k-points at which time reversal makes them meet, so it has no linear coefficient. Of such points the band comes nearest to the edge at Γ, 47 meV higher, near which its branches part by 2αk, with α of 0.13 eV Å across [0 0 1] and next to nothing along it.", "The remaining notes are on the crystal's structure and ground state.", "Started from a learned potential's guess instead, DFT relaxes the crystal into another form, with space group R3 and 16.21 Å³ per atom, which is 9 meV per atom lower, and which the energy above the hull doesn't count."]}, "run_times": {"this_property": ["r²SCAN+SOC single point with band energies (14 atoms, 4×4×4 k-mesh, with a search for the band edges over many further k-points): 38 s on 16 vCPUs (Intel Xeon)."]}}